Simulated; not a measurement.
{"formula": "CaGeWO6", "space_group": "P-31c", "property": "refractive index and optical absorption", "method": {"name": "r²SCAN by independent particles, moved to HSE06's gap, without excitons, local fields, phonons or spin–orbit coupling", "program": "dft", "known_error": "In our tests on 54 crystals with direct gaps over 1.2 eV, it missed the refractive index measured below the gap by 3% on average, while Abbe numbers were about a quarter too high, and absorption near the edge was often only half the measured."}, "notes": ["If p, d or f levels of W form a band edge, spin–orbit coupling mixes them, which can brighten a weak or forbidden transition, though not one that parity forbids.", "The onsets share the error of HSE06's gap. In our tests on 35 oxides of early transition metals to which it gave over 4 eV, HSE06's gap was always wider than the measured one, mostly an edge of absorption, by 1.0 eV on average.", "The remaining notes are on the crystal's structure and ground state.", "In a wide-gap oxide of Ti, V, Nb, Ta, Mo or W, the gap in r²SCAN is typically 0 to 15% below the measured edge of absorption, by our tests."], "caution": "Some of these results are doubtful; see the notes after them.", "values": {"refractive_index_at_long_wavelengths": 2.03, "electronic_permittivity": 4.1, "refractive_index_at_589_nm": 2.08, "refractive_index_at_589_nm_by_polarisation": {"across c": 2.13, "along c": 1.99}, "birefringence_at_long_wavelengths": 0.127, "birefringence_at_589_nm": 0.141, "abbe_number": 25, "onset_of_direct_absorption_at_1_per_μm_eV": 4.45, "onset_above_band_gap_eV": 0.3, "onset_of_direct_absorption_at_10_per_μm_eV": 4.79, "direct_absorption_at_589_nm_per_μm": 0, "efficiency_of_an_ideal_solar_cell_0.5_μm_thick_by_direct_absorption_percent": 0.0}, "structure": {"cell": {"a": 5.062, "c": 10.021}, "sites": [["Ca", "2b", 0, 0, 0], ["Ge", "2c", "1/3", "2/3", 0.25], ["W", "2d", "2/3", "1/3", 0.25], ["O", "12i", 0.004, 0.3786, 0.1448]], "relaxed_in": "r²SCAN", "starting_structure": "a calculated one from the Alexandria database"}, "ground_state": {"method": "r²SCAN", "program": "dft", "energy_above_hull_meV_per_atom": 92, "magnetic_order": "none"}, "notes_on_the_results": {"notes": ["Every transition is moved up by 1.05 eV, which makes the least direct gap 4.19 eV, as in HSE06. The band gap in HSE06 is 4.14 eV, and without phonons nothing is absorbed between the two.", "The transition across r²SCAN's least direct gap, at Γ, is weak: its Kane energy 2|p|²/m is 0.01 eV, as a mean over polarisations (0.02 across c and 0.00 along c). Several states lie at each end, and the Kane energy is summed over those at one end. The first transition at that point whose mean Kane energy is 1 eV or more lies 0.76 eV higher.", "The polarisations' onsets lie close together: their spread, from where one reaches 1 per μm to where all do, is 0.03 eV.", "Up to 11 eV, the mean ε₂, smoothed, has peaks of 6.4 at 5.6 eV and 5.0 at 10.1 eV.", "Spin–orbit coupling, which is left out, narrows the least direct gap by 0.07 eV, and may move the onsets by as much."]}, "run_times": {"this_property": ["HSE06 single point with band energies (18 atoms, 32 k-points, bands at 2 k-points): 24 s on 16 vCPUs (AMD EPYC).", "r²SCAN single point with independent-particle optics, 2 runs (18 atoms, 75 k-points): 13 s (1 k-point for the optics, 48 empty bands) and 8.3 min (71 empty bands) on 4 vCPUs (AMD EPYC).", "Together these used 41 vCPU-minutes."]}}